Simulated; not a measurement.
{"material": "amorphous Ge₁₆Ag₁₃Te₇₁", "nominal_atomic_percent": {"Ag": 13.0, "Ge": 16.0, "Te": 71.0}, "how_its_cells_were_made": "The learned potential PET-MAD-S 1.6 cooled 6 melts of about 100 atoms (starting temperature 900 to 1000 K) at 6.9 to 7.6 K/ps, under 1 GPa and with its pressure corrected to DFT's, to 45% of their starting temperature, and then to 300 K in a few ps. VASP, in r²SCAN+rVV10 without spin, then relaxed each glass's atoms and volume at 0 K. The melts were cooled under a load, which was chosen to bring six trial glasses near their measured densities. So fast a quench leaves more disorder than a real glass has, and the composition may really crystallise or unmix.", "cell": "Number 3 of 6. One cell's values scatter about the glass's.", "atoms_in_the_cell": {"Ag": 12, "Ge": 16, "Te": 69}, "structure": {"method": "A learned potential's quench, last relaxed in r²SCAN+rVV10 by our DFT code.", "cubic_cell_side_angstrom": 14.586, "positions_angstrom": {"Ag": [[6.62, 7.91, 0.66], [3.63, 2.85, 4.35], [13.12, 3.13, 8.72], [11.38, 9.13, 0.87], [0.06, 13.54, 13.83], [9.01, 1.91, 2.47], [12.13, 9.61, 6.92], [13.74, 1.16, 3.97], [9.51, 10.61, 2.46], [5.0, 3.7, 10.81], [10.67, 11.68, 8.87], [11.35, 2.68, 4.22]], "Ge": [[6.1, 8.78, 7.01], [0.22, 11.62, 8.97], [13.1, 4.68, 3.23], [11.77, 6.68, 11.48], [0.87, 7.72, 1.84], [12.26, 6.93, 6.1], [10.85, 2.03, 9.41], [5.64, 13.36, 12.22], [3.16, 1.15, 13.67], [2.63, 13.14, 2.22], [9.24, 6.71, 3.36], [9.1, 11.71, 13.3], [0.86, 0.36, 7.21], [3.55, 8.76, 3.98], [4.05, 7.89, 9.78], [10.2, 12.77, 5.18]], "Te": [[13.98, 8.7, 14.47], [10.16, 8.95, 8.75], [5.35, 3.91, 14.28], [0.53, 11.69, 1.17], [8.49, 5.74, 5.69], [10.95, 0.95, 11.93], [6.69, 12.19, 14.45], [7.47, 0.78, 0.22], [2.5, 6.54, 8.14], [2.24, 12.31, 4.73], [12.07, 3.7, 0.54], [10.96, 11.94, 0.45], [5.69, 3.25, 8.19], [3.04, 13.33, 12.49], [0.84, 8.96, 4.26], [1.7, 1.11, 2.78], [0.24, 9.57, 7.46], [4.98, 10.94, 4.07], [6.47, 2.32, 3.88], [3.51, 8.1, 1.32], [0.06, 5.76, 5.43], [3.69, 10.48, 9.93], [13.58, 6.08, 13.34], [0.73, 1.46, 0.16], [3.1, 10.59, 14.57], [14.21, 13.31, 5.44], [8.68, 9.33, 6.31], [9.52, 5.35, 11.97], [9.15, 12.99, 11.02], [5.96, 5.87, 12.3], [2.5, 3.05, 11.83], [0.81, 5.05, 1.53], [8.83, 9.28, 12.28], [6.58, 7.51, 9.25], [11.72, 9.35, 11.56], [4.79, 6.98, 5.51], [11.83, 7.22, 3.25], [11.65, 10.81, 4.4], [11.34, 0.38, 6.12], [2.28, 13.16, 8.65], [14.39, 2.99, 6.23], [7.6, 8.78, 3.1], [13.17, 2.66, 12.33], [6.54, 11.87, 10.24], [11.68, 1.25, 1.85], [5.72, 9.71, 13.33], [4.93, 1.36, 1.42], [0.1, 10.67, 11.39], [12.86, 12.92, 11.87], [4.37, 10.77, 7.12], [12.81, 13.39, 9.01], [12.89, 5.95, 9.15], [9.02, 3.95, 9.63], [9.39, 7.5, 14.38], [3.42, 7.06, 12.21], [0.53, 1.73, 10.31], [6.63, 1.2, 11.83], [0.87, 6.15, 10.41], [10.91, 4.5, 6.23], [3.01, 5.24, 3.22], [6.5, 14.26, 4.79], [3.26, 0.57, 5.97], [6.25, 5.24, 1.93], [9.04, 0.75, 7.78], [9.09, 4.75, 1.57], [8.47, 12.12, 7.07], [5.97, 0.57, 9.0], [3.02, 3.26, 7.19], [8.63, 13.4, 3.17]]}}, "density": {"method": "The volume that VASP's r²SCAN+rVV10 gave after the learned potential's quench.", "known_error": "It was about 4% under the measured density in 32 chalcogenide glasses and films.", "g_per_cm3": 6.03}, "thermal_conductivity": {"method": "Calculated by the harmonic theory of Allen and Feldman, in r²SCAN+rVV10 without spin, by our plane-wave PAW DFT code. That relaxed the cell's atoms again at its volume, to 0.003 eV/Å, and found its force constants by perturbation theory, at 420 eV and Γ. They were interpolated to 4×4×4 wavevectors. The long-ranged forces of the Born charges are left out in this cell, where the filled and empty levels at that k-point, which may be a defect's, lie within 0.5 eV, and the levels there are smeared by 0.05 eV. A mode's diffusivity sums its couplings to the others by the heat flux, and we gave that sum's delta function a Gaussian's standard deviation of 0.28 meV, which is four spacings of the lower half of the modes. The modes have Bose–Einstein statistics, and the structure is frozen at every temperature. Anharmonicity, the long free paths of sound waves, any electrons' heat and a film's interfaces are left out.", "known_error": "It usually reads low, and it failed its check on changes. For about 35 chalcogenide glasses and films at room temperature, it gave a median of about 0.75 of the measured value, and 0.6 to 1.15 for eight in ten. Most bulk selenides read about 0.7, as did Ge₂Sb₂Te₅, the best-measured film, while one laboratory's films and two Te-rich glasses mostly read high. It followed the changes among bulk Ge–Ga–Se glasses, but among like tellurides it did worse than assuming none. Other temperatures are unchecked, and many such glasses soften or crystallise below 600 K.", "at_300_k_w_per_m_k": 0.148, "along_x_y_and_z_at_300_k_w_per_m_k": [0.15, 0.143, 0.152], "by_temperature_w_per_m_k": {"100 K": 0.14, "150 K": 0.145, "200 K": 0.147, "250 K": 0.148, "300 K": 0.148, "400 K": 0.149, "500 K": 0.149, "600 K": 0.149}}, "run_times": ["r²SCAN+rVV10 relaxation, perturbation theory and Allen–Feldman sums in our DFT code (97 atoms): 4,472 s on 16 vCPUs (AMD EPYC)."]}